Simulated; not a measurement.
{"formula": "CoNi4Cu", "space_group": "P4/mmm", "property": "orbital make-up of the electronic states", "method": {"name": "r²SCAN, with Löwdin's projections of the states", "program": "our DFT code", "known_error": "In our tests on 61 crystals, our DFT code and VASP agreed within 0.05 eV on a centre and 1 point on a share nine times in ten, but another choice of orbitals often changes a share by 10 to 60% of itself, and typically moves a centre by 0.1 eV, or by 0.3 for an early metal's d and 0.7 for a metal's p."}, "notes": ["Our DFT code projects the states on free atoms' orbitals, made orthogonal by Löwdin's method, and our own script averages over energy, so counts and shares are approximate.", "A shell's centre is the mean energy of the middle 80% of its filled states, over all its element's atoms, and its marks are the means around their 10% and 90% points. Its count includes its share of the bonds, so a formally empty shell has one too.", "Energies are from the Fermi level, and states are counted down to −12 eV. A shell may have gaps between its marks, so its centre is a mean and needn't be a level. Weight in a distant band can pull a mark far out, and the centre too.", "Densities of states are of both spins, and are converged to about 5%, except beside narrow peaks and in dips. Those at the Fermi level are averaged over about 0.1 eV, so beside a steep edge they take in its tail.", "The rest of the states lies in shells that aren't named, such as most elements' outer s, or in no orbital, as between the atoms. Most metals' empty p shells aren't projected on, so their neighbours' counts and shares take in part of that weight.", "The remaining notes are on the crystal's structure and ground state.", "r²SCAN puts the magnetic metals Cr, Fe and Co too low in energy beside many of their compounds, so one that has been made can seem unstable, most of all where that element is among its competing phases.", "r²SCAN can give a metal moments that are too large, or that the real one lacks, and can choose the wrong order."], "caution": "The crystal's structure or ground state is in some doubt; see the notes after the results.", "structure": {"cell": {"a": 2.461, "c": 10.556}, "sites": [["Co", "1a", 0, 0, 0], ["Ni", "2g", 0, 0, 0.3297], ["Ni", "2h", 0.5, 0.5, 0.1659], ["Cu", "1d", 0.5, 0.5, 0.5]], "relaxed_in": "r²SCAN", "starting_structure": "a calculated one from the Alexandria database"}, "values": {"filled_shells": {"Co 3d": {"electrons_per_atom": 7.7, "centre_eV": -2.9, "lower_mark_eV": -5.0, "upper_mark_eV": -0.8}, "Ni 3d": {"electrons_per_atom": 8.8, "centre_eV": -2.19, "lower_mark_eV": -4.3, "upper_mark_eV": -0.6}, "Cu 3d": {"electrons_per_atom": 9.7, "centre_eV": -3.04, "lower_mark_eV": -4.6, "upper_mark_eV": -1.4}}, "states_at_the_fermi_level_per_eV_per_atom": 1.18, "mean_states_per_eV_per_atom_in_ranges_from_the_fermi_level": {"−1.5 to 0 eV": 1.77, "−0.3 to 0 eV": 1.23, "0 to 0.3 eV": 0.91, "0 to 1.5 eV": 0.68}, "shares_at_the_fermi_level_percent": {"Ni 3d": 74, "Co 3d": 13, "Cu 3d": 4, "the rest": 8}, "states_at_the_fermi_level_per_eV_per_atom_of_its_element": {"Co 3d": 0.93, "Ni 3d": 1.31, "Cu 3d": 0.3}}, "ground_state": {"method": "r²SCAN", "program": "our DFT code", "energy_above_hull_meV_per_atom": 37, "magnetic_order": "ferromagnetic", "kind_of_order_is_decided_in_this_method": false}, "notes_on_the_results": {"notes": ["Within 1.5 eV of the Fermi level the density of states, per eV and atom and averaged over about 0.1 eV, is highest (2.65) at −1.15 eV. Within 1.5 eV of the Fermi level it is lowest (0.31) at the upper end of that range.", "The remaining notes are on the crystal's structure and ground state.", "The magnetic order is undecided, since the lowest states are too close to rank with confidence."]}, "run_times": {"this_property": ["Our DFT code, r²SCAN single point with density of states (6 atoms, 784 k-points, 5,103-point k-mesh for the density of states, spin-polarised): 32 s on 16 vCPUs (AMD EPYC)."]}}